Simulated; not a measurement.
{"formula": "MgSO4·H2O", "space_group": "C2/c", "property": "Seebeck coefficient against doping and temperature", "of": {"carriers": "electrons"}, "method": {"name": "Boltzmann equation at a constant relaxation time, on r²SCAN's bands with spin–orbit coupling", "program": "The DFT code and BoltzTraP2 26.3.1", "known_error": "In our only tests with gaps over 1 eV in r²SCAN, on three oxides and TiCoSb, whose gaps reach 2.2 eV, it fell short of all 14 measured coefficients, typically by a third."}, "notes": ["BoltzTraP2 interpolated the bands from 124 k-points that symmetry leaves distinct, and misses further points near the edges by about 1 meV.", "Each mass is that of one parabolic band with as many electrons and the same conductivity or Seebeck coefficient.", "The values without an axis are for grains of all orientations side by side. In so low a symmetry the axes are the conductivity's principal ones, which are found anew at each doping and temperature.", "While one sign of carrier conducts, the coefficient depends on how the relaxation time changes with energy, and not on its length. The second set of values has scattering in proportion to the density of states, which in doped crystals missed measurements by more, nearly always falling short, and sometimes had the wrong sign.", "The highest power factor is sought among the dopings of 10¹⁷ to 10²¹ per cm³ that give the coefficient the carriers' own sign, and leave the Fermi level within 0.5 eV of the gap.", "Doping only moves the Fermi level in the static crystal's bands, which is crude at 10²¹ per cm³. Phonon drag and polarons are left out, and whether the crystal can be so doped or so heated isn't calculated.", "The remaining notes are on the crystal's structure and ground state.", "The gap in r²SCAN is typically 20 to 30% too narrow, by our tests."], "caution": "Some of these results are doubtful; see the notes after them.", "structure": {"cell": {"a": 6.783, "b": 7.775, "c": 7.507, "beta": 116.09}, "sites": [["Mg", "4c", 0.25, 0.25, 0], ["H", "8f", 0.0875, 0.0439, 0.7057], ["S", "4e", 0, 0.4113, 0.25], ["O", "4e", 0, 0.8812, 0.25], ["O", "8f", 0.0259, 0.3037, 0.1013], ["O", "8f", 0.1972, 0.477, 0.8466]], "relaxed_in": "r²SCAN", "starting_structure": "a measured one from the Crystallography Open Database"}, "values": {"net_doping_per_cm3": [1e+18, 1e+19, 1e+20, 1e+21], "seebeck_coefficient_microvolt_per_K": {"300 K": [-406, -215, -70, null], "600 K": [-497, -301, -126, null], "900 K": [-550, -353, -168, null]}, "seebeck_coefficient_with_scattering_by_density_of_states_microvolt_per_K": {"300 K": [-358, -173, -47, null], "600 K": [-449, -255, -91, null], "900 K": [-501, -305, -127, null]}, "seebeck_coefficient_by_axis_microvolt_per_K": {"best conducting": {"300 K": [-406, -216, -70, null], "600 K": [-497, -301, -126, null], "900 K": [-550, -353, -168, null]}, "second": {"300 K": [-406, -216, -70, null], "600 K": [-496, -301, -126, null], "900 K": [-550, -353, -168, null]}, "third": {"300 K": [-406, -215, -70, null], "600 K": [-496, -301, -126, null], "900 K": [-550, -353, -168, null]}}, "conductivity_over_relaxation_time_1e18_per_ohm_m_s": {"300 K": [0.055, 0.55, 5.3, null], "600 K": [0.054, 0.54, 5.2, null], "900 K": [0.053, 0.53, 5.2, null]}, "conductivity_over_relaxation_time_by_axis_1e18_per_ohm_m_s": {"best conducting": {"300 K": [0.059, 0.58, 5.7, null], "600 K": [0.057, 0.57, 5.6, null], "900 K": [0.056, 0.56, 5.5, null]}, "second": {"300 K": [0.054, 0.53, 5.2, null], "600 K": [0.052, 0.52, 5.1, null], "900 K": [0.051, 0.51, 5.0, null]}, "third": {"300 K": [0.052, 0.52, 5.0, null], "600 K": [0.051, 0.51, 5.0, null], "900 K": [0.05, 0.5, 4.9, null]}}, "fermi_level_above_the_conduction_band_bottom_eV": {"300 K": [-0.06, 0.01, 0.15, null], "600 K": [-0.17, -0.04, 0.13, null], "900 K": [-0.3, -0.12, 0.11, null]}, "conductivity_mass_in_electron_masses": {"300 K": [0.51, 0.52, 0.53, null], "600 K": [0.53, 0.53, 0.54, null], "900 K": [0.54, 0.54, 0.55, null]}, "seebeck_mass_in_electron_masses": {"300 K": [0.51, 0.51, 0.52, null], "600 K": [0.51, 0.51, 0.52, null], "900 K": [0.52, 0.52, 0.52, null]}, "highest_power_factor_over_relaxation_time_1e10_W_per_m_K2_s": {"300 K": 3.0, "600 K": 8.3, "900 K": 15}, "doping_at_that_power_factor_per_cm3": {"300 K": 3e+19, "600 K": 9e+19, "900 K": 2e+20}, "seebeck_coefficient_at_that_power_factor_microvolt_per_K": {"300 K": -130, "600 K": -131, "900 K": -134}, "gap_of_these_bands_eV": 6.45}, "ground_state": {"method": "r²SCAN", "program": "dft", "energy_above_hull_meV_per_atom": 0, "magnetic_order": "none"}, "notes_on_the_results": {"notes": ["The bands have a gap of 6.45 eV, against a gap of 6.45 eV without spin–orbit coupling.", "Within 0.3 eV of their bottom, the conduction bands have minima at Γ (one valley).", "A null Seebeck coefficient at one doping is where the Fermi level would lie over 0.5 eV beyond the gap, which wasn't calculated."]}, "run_times": {"this_property": ["r²SCAN+SOC single point with band energies, 3 runs (18 atoms, 63 k-points): from 7 s (bands at 12 k-points) to 17 s (bands at 70 k-points) on 16 vCPUs (AMD EPYC), summing to 38 s.", "BoltzTraP2, band interpolation and Boltzmann transport (18 atoms, 7 bands, 124 irreducible k-points): 4 s on 4 vCPUs (AMD EPYC).", "BoltzTraP2, band interpolation and search for valleys (18 atoms, 7 bands, 124 irreducible k-points): 2 s on 4 vCPUs (AMD EPYC).", "Together these used 11 vCPU-minutes."]}}